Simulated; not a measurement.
{"formula": "K2NaInI6", "space_group": "R3", "property": "relaxed structure and formation energy", "method": {"name": "r²SCAN+rVV10", "program": "our DFT code"}, "notes": ["A learned potential took the relaxation's first steps, and DFT finished it. No distortion of lower symmetry was looked for, except any that an order of spins or orbitals brings, so the crystal may be unstable against one.", "The values with spin–orbit coupling rest on a further run, with no atom moved. All the others leave it out. In our tests on six compounds, our DFT code and VASP differed by 0.01 eV per atom on average in the coupling's effect on the formation energy.", "The hull is built from a list of measured and predicted phases of these elements, in the same method. Most of those were relaxed by a learned potential and then loosely by DFT, which in a few left the potential's cell as it was.", "A label such as K1 counts that element's sites, in the structure's order.", "The formation energy is relative to bcc K, bcc Na, fcc In and solid I₂.", "The gap of a halide in r²SCAN+rVV10 is typically 25 to 35% too narrow, by our tests.", "With spin–orbit coupling a gap in r²SCAN+rVV10 is usually too narrow, so it needn't be nearer the real one than the gap without."], "values": {"formation_energy_eV_per_atom": -1.184, "energy_above_hull_meV_per_atom": 49, "cohesive_energy_eV_per_atom": 2.62, "band_gap_eV": 1.96, "gap_is_direct": false, "least_direct_gap_eV": 1.97, "density_g_per_cm3": 4.02, "volume_Å3_per_atom": 40.37, "magnetic_order": "none", "formation_energy_with_spin_orbit_eV_per_atom": -1.173, "band_gap_with_spin_orbit_eV": 1.75, "least_direct_gap_with_spin_orbit_eV": 1.75, "dimensions_of_bonding": 3, "is_polar": true, "nearest_neighbours_Å": {"In–I": 2.92, "Na–I": 3.11, "K–I": 3.46}, "neighbours": {"K1": "6 I (3 at 3.46 and 3 at 3.70 Å)", "K2": "6 I (3 at 3.47 and 3 at 3.68 Å)", "Na": "6 I (3 at 3.11 and 3 at 3.19 Å) [NaI₆ octahedron, angles 84 to 98°]", "In": "6 I (3 at 2.92 and 3 at 2.93 Å) [InI₆ octahedron]", "I1": "1 In at 2.92 Å, 1 Na at 3.19 Å and 2 K at 3.47 and 3.70 Å", "I2": "1 In at 2.93 Å, 1 Na at 3.11 Å and 2 K at 3.46 and 3.68 Å"}, "lowest_mixture_of_other_formulas": [{"formula": "KInI4", "space_group": "Pnna", "share_of_atoms": 0.6, "formation_energy_eV_per_atom": -1.0, "structure_is_by_analogy": true}, {"formula": "KI", "space_group": "Fm-3m", "share_of_atoms": 0.2, "formation_energy_eV_per_atom": -1.693, "structure_is_from": "the Materials Project"}, {"formula": "NaI", "space_group": "Fm-3m", "share_of_atoms": 0.2, "formation_energy_eV_per_atom": -1.472, "structure_is_from": "the Materials Project"}], "energy_above_that_mixture_meV_per_atom": 49}, "structure": {"cell": {"a": 8.371, "c": 19.956}, "sites": [["K", "3a", 0, 0, 0], ["K", "3a", 0, 0, 0.4884], ["Na", "3a", 0, 0, 0.2198], ["In", "3a", 0, 0, 0.7148], ["I", "9b", 0.0157, 0.4177, 0.4633], ["I", "9b", 0.0823, 0.7245, 0.2956]], "relaxed_in": "r²SCAN+rVV10", "before_relaxation": {"source": "a calculated one from the Alexandria database", "space_group": "R3", "cell": {"a": 8.501, "c": 20.763}, "sites": [["K", "3a", 0, 0, 0], ["K", "3a", 0, 0, 0.4905], ["Na", "3a", 0, 0, 0.2165], ["In", "3a", 0, 0, 0.7098], ["I", "9b", 0.0159, 0.4173, 0.4561], ["I", "9b", 0.0823, 0.7226, 0.2918]]}}, "notes_on_the_results": {"notes": ["Through its 6 I, Na shares corners with 6 In. Through its 6 I, In shares corners with 6 Na. That count leaves out K.", "Another structure of this formula, one from the Materials Project in space group Fm-3m, lies 56 meV per atom above the crystal.", "No moments survive from a start with parallel spins.", "The band gap is indirect, from the zone-boundary point k = (0.5, 0, 0.5) to Γ. The least direct gap lies at Γ. Here k is in the reciprocal axes of the conventional cell."], "on_the_method": {"known_error": "On compounds with a large volume per atom in our tests, it missed measured formation enthalpies by 0.06 eV per atom and volumes by 1.7% on average. Its competing phases and elements may have used any of our builds. Put on one zero, their energies agreed within 0.13 meV per atom in nine of ten, but about one magnetic run in fifty ended in another state."}}, "run_times": {"relaxation_and_ground_state": ["The learned potential PET-MAD, first guess at the structure, which DFT may not use (10 atoms): 12 s on 4 vCPUs (AMD EPYC).", "Our DFT code, r²SCAN+rVV10 single point, 2 runs (10 atoms): 7 s (16 k-points) and 14 s (3×3×3 k-mesh, spin-polarised) on 4 vCPUs (Intel Xeon).", "Our DFT code, r²SCAN+rVV10 relaxation, 2 runs (10 atoms): 9 s (3×3×3 k-mesh, 7 steps) and 13 s (98 k-points, 2 steps) on 16 vCPUs (Intel Xeon).", "Our DFT code, r²SCAN+rVV10 single point with band energies (10 atoms, 3×3×3 k-mesh, bands at 43 k-points): 17 s on 16 vCPUs (Intel Xeon).", "Our DFT code, r²SCAN+rVV10 single point with band energies, 3 runs (10 atoms, 3×3×3 k-mesh): from 19 s (bands at 15 k-points) to 32 s (bands at 26 k-points) on 4 vCPUs (Intel Xeon), summing to 72 s.", "Our DFT code, r²SCAN+rVV10+SOC single point with band energies, 2 runs (10 atoms, 16 k-points): 20 s (bands at 9 k-points) and 39 s (with a search for the band edges over many further k-points) on 16 vCPUs (Intel Xeon).", "Together these used 33 vCPU-minutes."]}}